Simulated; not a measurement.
{"material": "amorphous SiO₂/largely crystalline HfO₂ with an oxide layer of 50% Ge and 50% La", "family": "dipole layers between amorphous silica and largely crystalline hafnia", "design": {"dopant": "Ge", "codopant": "La", "share": 50}, "added_cations_1e14_per_cm2": {"Ge": 3.63, "La": 3.63}, "method": "Learned potentials made this structure. NEP89 quenched the two films, and PET-MAD relaxed them, and then, with every mass set to 25 u, melted the middle of the stack at 5000 K, held it at 3200 K for 4.5 ps, cooled it to 1400 K in 9 ps and then to 100 K, and relaxed it. r²SCAN at 500 eV (PAW, Γ point, dipole correction) then relaxed it for up to 12 steps, towards 0.12 eV/Å. Atoms tagged 0 stayed where the potentials put them, and those tagged 2 moved as one body. The undoped stacks' and crystalline oxides' values were calculated beforehand in the DFT code, with the same PAW files. A threshold shift is the vacuum step of a blank, which is the same stack with a layer of HfO₂, less this stack's.", "check_against_measurements": "This method missed its check: for six elements, differences between mean shifts were 0.32 V off, where 0.25 was allowed and predicting no change gives 0.44. That supports a large change's direction, and not its size. The other quantities are unchecked. No measured shift was compared for Ge.", "limits": "There is no silicon channel, gate metal or fixed charge, and the layer was put at the interface by hand. The potentials have no explicit long-range electrostatics. PET-MAD's energies favour large dipoles more than r²SCAN's do, so it probably exaggerates differences between layers. The slab's free faces can set its gap. The melt's height is fixed by an assumed volume for each oxide, which the added thickness mostly repeats.", "note": "This is one small glass. Its step scatters from glass to glass by 0.6 to 1.2 V, depending on the layer, so only the mean of many is a prediction. A state's shares are as the DFT code divides it among the atoms, and another division would give other shares.", "zero_of_the_shifts": "The blank only adds HfO₂ to HfO₂, which should shift nothing, yet its vacuum step lies 0.26 ± 0.05 V from that of the stack with no layer, for an unknown cause. So the zero of these shifts is unsure by about that much, and those from the blank were mostly more negative than the measured ones.", "threshold_shift_of_all_cells_V": {"mean": -0.325, "standard_error": 0.071, "cells": 128, "mean_from_the_stack_with_no_layer": -0.06}, "r2SCAN": {"vacuum_step_hafnia_less_silica_eV": -1.135, "slab_gap_eV": 4.457, "highest_filled_state_shares": {"O": 0.95, "Si": 0.0, "Hf": 0.02, "La": 0.02, "Ge": 0.01}, "lowest_empty_state_shares": {"O": 0.54, "Si": 0.02, "Hf": 0.06, "La": 0.27, "Ge": 0.1}, "threshold_shift_V": -0.526, "largest_force_left_eV_per_angstrom": 0.052, "dopants": {"Ge": {"effective_coordination_number": 3.95, "oxygen_bond_angstrom": 1.757, "share_of_its_oxygens_on_Si": 0.07, "share_of_its_oxygens_on_Hf": 0.57}, "La": {"effective_coordination_number": 4.76, "oxygen_bond_angstrom": 2.365, "share_of_its_oxygens_on_Si": 0.12, "share_of_its_oxygens_on_Hf": 0.71}}, "Si_O_Si_bridges": 47, "oxygens_on_one_Si": 2, "O_O_bonds": 0}, "structure_from_the_learned_potentials": {"cell_angstrom": [10.5, 10.5, 29.0], "elements": "O O O O O O Si O O O O Si O Si O O O O O O Si Si O O O Si O O Si Si O O Si O O O Si Si O O O Si O Si O Si O O O O O Si Si Si O O Si Si O Si O Si O Si O O O Si O O O Si O Hf Hf O O Hf O Hf Hf O O Hf O O Hf O O O O O Hf Hf Hf O O O O O O Hf O Hf O O O Hf O Hf O Hf Hf Hf O O Hf O O O O O O Hf O O O O O O O O Hf O O O Hf Hf O O Hf Hf O O La Ge O O O O La O O Ge Ge Ge O O O La O O O La O O", "tags": "0111001010010010101010111001010000101100101101000110011100100100110111011222112211222222211111112221222212221112211111212111122211211221212221111111111111111111111111", "positions_angstrom": [[5.513, 0.102, 5.386], [9.666, 0.651, 9.692], [4.267, 9.714, 14.364], [6.393, 6.93, 10.027], [1.048, 9.253, 6.149], [4.401, 6.578, 8.274], [4.321, 3.441, 9.522], [0.268, 1.223, 5.344], [5.182, 0.457, 12.115], [9.171, 1.807, 7.33], [7.974, 6.078, 5.216], [3.791, 0.917, 11.377], [6.774, 4.021, 6.195], [9.333, 6.546, 7.958], [8.029, 0.369, 11.826], [2.059, 8.61, 8.463], [9.595, 8.884, 11.147], [5.366, 3.629, 8.276], [9.382, 6.736, 9.573], [2.837, 3.448, 8.836], [5.234, 7.607, 9.152], [8.251, 4.642, 5.995], [4.55, 4.578, 10.666], [8.113, 6.768, 11.949], [7.329, 2.77, 14.682], [6.03, 10.327, 8.4], [4.247, 4.987, 6.232], [6.418, 0.071, 9.912], [10.263, 1.562, 8.483], [2.695, 8.83, 9.95], [8.074, 7.434, 7.403], [4.642, 2.486, 5.977], [9.298, 1.867, 5.71], [9.106, 3.44, 5.273], [0.174, 0.726, 12.084], [2.879, 0.58, 5.884], [6.541, 10.292, 11.507], [1.612, 6.323, 11.296], [4.71, 0.629, 7.859], [7.489, 8.835, 5.289], [2.781, 1.384, 12.6], [4.408, 0.924, 6.269], [1.814, 7.872, 10.875], [1.215, 1.926, 12.458], [7.22, 0.104, 7.346], [4.324, 5.114, 12.207], [5.75, 8.758, 8.162], [9.016, 5.047, 7.384], [2.831, 7.26, 6.328], [1.403, 3.0, 11.247], [2.864, 10.355, 10.518], [1.318, 0.357, 6.265], [1.547, 7.996, 7.055], [1.487, 3.696, 9.762], [2.83, 5.798, 12.216], [1.455, 5.299, 10.02], [7.268, 7.373, 5.97], [4.265, 6.544, 6.652], [6.446, 8.742, 11.948], [5.257, 3.793, 6.664], [1.049, 0.831, 7.802], [6.575, 7.165, 11.624], [5.643, 7.14, 6.01], [7.098, 10.354, 5.734], [4.324, 2.052, 10.364], [4.204, 8.288, 10.174], [0.276, 7.023, 7.338], [9.502, 0.02, 11.19], [5.528, 6.246, 12.457], [0.234, 3.039, 8.989], [8.124, 0.929, 5.072], [9.45, 7.246, 11.126], [0.441, 2.251, 18.248], [0.429, 1.898, 23.497], [0.43, 7.153, 23.495], [5.682, 3.051, 23.919], [1.791, 0.048, 15.299], [5.546, 3.616, 18.323], [9.183, 8.303, 23.92], [9.18, 9.738, 22.391], [7.676, 1.374, 16.014], [0.752, 10.09, 18.048], [2.174, 8.3, 23.921], [7.429, 7.154, 23.5], [7.429, 0.649, 21.911], [3.928, 0.649, 21.908], [2.179, 4.487, 22.398], [5.68, 8.302, 23.928], [9.18, 5.86, 23.869], [5.685, 4.972, 20.083], [9.129, 2.027, 19.935], [2.125, 4.675, 20.225], [3.944, 1.006, 19.773], [2.336, 8.672, 18.688], [7.39, 0.956, 19.745], [10.216, 8.517, 15.991], [7.433, 3.375, 22.104], [3.929, 5.9, 21.913], [0.432, 5.892, 21.916], [7.286, 10.285, 18.092], [0.431, 3.366, 22.106], [3.929, 7.151, 23.5], [5.676, 0.611, 23.865], [2.178, 9.736, 22.39], [7.406, 2.37, 17.978], [0.429, 8.616, 22.097], [2.182, 5.858, 23.87], [5.681, 4.491, 22.394], [2.148, 7.229, 20.191], [0.423, 0.857, 19.764], [9.244, 7.152, 19.936], [5.679, 9.739, 22.396], [9.183, 4.489, 22.397], [7.592, 5.982, 19.797], [5.708, 10.062, 20.24], [9.21, 4.648, 20.229], [2.108, 3.456, 18.441], [2.108, 10.004, 20.264], [2.177, 3.048, 23.926], [6.928, 7.596, 18.892], [3.93, 3.374, 22.109], [0.416, 4.802, 18.203], [2.197, 2.035, 19.975], [3.77, 6.002, 19.856], [5.572, 3.985, 16.361], [9.178, 0.608, 23.864], [3.93, 8.622, 22.111], [0.429, 0.642, 21.912], [7.68, 4.932, 18.046], [7.332, 10.248, 14.771], [7.428, 5.901, 21.916], [2.059, 7.794, 14.175], [5.605, 9.016, 18.353], [9.18, 3.05, 23.924], [5.678, 5.86, 23.868], [3.864, 10.154, 18.321], [7.43, 1.905, 23.493], [0.458, 6.114, 19.781], [7.428, 8.622, 22.109], [2.178, 0.606, 23.862], [3.928, 1.901, 23.494], [9.255, 3.442, 18.464], [9.222, 10.044, 20.156], [3.89, 2.386, 18.059], [4.095, 2.656, 15.163], [0.288, 3.518, 15.314], [5.536, 0.99, 16.098], [9.536, 0.667, 16.19], [5.68, 2.146, 19.876], [0.118, 6.446, 11.928], [1.124, 6.612, 15.901], [4.429, 4.039, 13.383], [0.75, 2.588, 13.86], [2.797, 9.059, 15.043], [0.376, 10.117, 16.241], [5.737, 9.882, 15.314], [1.854, 3.586, 16.174], [0.722, 7.413, 18.194], [9.318, 3.214, 16.324], [7.562, 4.734, 15.41], [4.202, 7.651, 18.88], [10.162, 5.087, 14.845], [2.72, 8.348, 16.667], [9.045, 8.649, 18.199], [3.746, 4.863, 18.234], [5.788, 8.538, 16.413]]}, "structure_after_r2SCAN": {"cell_angstrom": [10.5, 10.5, 29.0], "elements": "O O O O O O Si O O O O Si O Si O O O O O O Si Si O O O Si O O Si Si O O Si O O O Si Si O O O Si O Si O Si O O O O O Si Si Si O O Si Si O Si O Si O Si O O O Si O O O Si O Hf Hf O O Hf O Hf Hf O O Hf O O Hf O O O O O Hf Hf Hf O O O O O O Hf O Hf O O O Hf O Hf O Hf Hf Hf O O Hf O O O O O O Hf O O O O O O O O Hf O O O Hf Hf O O Hf Hf O O La Ge O O O O La O O Ge Ge Ge O O O La O O O La O O", "tags": "0111001010010010101010111001010000101100101101000110011100100100110111011222112211222222211111112221222212221112211111212111122211211221212221111111111111111111111111", "positions_angstrom": [[5.513, 0.102, 5.386], [9.644, 0.614, 9.634], [4.012, 9.474, 13.843], [6.407, 6.908, 9.991], [1.048, 9.253, 6.149], [4.401, 6.578, 8.274], [4.32, 3.439, 9.506], [0.268, 1.223, 5.344], [5.221, 0.486, 12.097], [9.171, 1.807, 7.33], [7.974, 6.078, 5.216], [3.828, 0.904, 11.343], [6.774, 4.021, 6.195], [9.333, 6.546, 7.958], [8.089, 0.349, 11.778], [2.059, 8.61, 8.463], [9.568, 8.813, 11.058], [5.366, 3.629, 8.276], [9.371, 6.66, 9.565], [2.837, 3.448, 8.836], [5.238, 7.605, 9.144], [8.251, 4.642, 5.995], [4.57, 4.6, 10.612], [8.106, 6.725, 11.929], [7.178, 2.495, 14.015], [6.03, 10.327, 8.4], [4.247, 4.987, 6.232], [6.423, 0.073, 9.909], [10.263, 1.562, 8.483], [2.71, 8.812, 9.945], [8.074, 7.434, 7.403], [4.642, 2.486, 5.977], [9.298, 1.867, 5.71], [9.106, 3.44, 5.273], [0.28, 0.548, 11.927], [2.879, 0.58, 5.884], [6.583, 10.303, 11.513], [1.615, 6.317, 11.292], [4.71, 0.629, 7.859], [7.489, 8.835, 5.289], [2.791, 1.384, 12.551], [4.408, 0.924, 6.269], [1.809, 7.853, 10.846], [1.194, 1.824, 12.319], [7.22, 0.104, 7.346], [4.344, 5.105, 12.147], [5.75, 8.758, 8.162], [9.016, 5.047, 7.384], [2.831, 7.26, 6.328], [1.421, 2.933, 11.162], [2.909, 10.342, 10.486], [1.318, 0.357, 6.265], [1.547, 7.996, 7.055], [1.477, 3.696, 9.724], [2.844, 5.753, 12.189], [1.459, 5.289, 10.015], [7.268, 7.373, 5.97], [4.265, 6.544, 6.652], [6.444, 8.733, 11.883], [5.257, 3.793, 6.664], [1.049, 0.831, 7.802], [6.59, 7.166, 11.577], [5.643, 7.14, 6.01], [7.098, 10.354, 5.734], [4.345, 2.059, 10.349], [4.209, 8.25, 10.185], [0.276, 7.023, 7.338], [9.517, -0.06, 11.109], [5.565, 6.228, 12.428], [0.216, 3.051, 8.957], [8.124, 0.929, 5.072], [9.444, 7.186, 11.102], [0.139, 2.152, 17.769], [0.136, 1.794, 22.994], [0.136, 7.049, 22.992], [5.389, 2.947, 23.416], [1.589, -0.039, 14.881], [5.354, 3.517, 17.878], [8.89, 8.198, 23.417], [8.887, 9.634, 21.888], [7.419, 1.267, 15.516], [0.465, 9.997, 17.547], [1.881, 8.196, 23.418], [7.136, 7.05, 22.997], [7.136, 0.544, 21.408], [3.635, 0.544, 21.406], [1.886, 4.383, 21.895], [5.387, 8.198, 23.425], [8.887, 5.756, 23.366], [5.378, 4.877, 19.651], [8.838, 1.921, 19.476], [1.832, 4.574, 19.716], [3.652, 0.888, 19.247], [2.055, 8.55, 18.194], [7.117, 0.812, 19.236], [9.928, 8.47, 15.48], [7.14, 3.271, 21.601], [3.636, 5.796, 21.41], [0.139, 5.787, 21.413], [7.01, 10.136, 17.572], [0.138, 3.261, 21.603], [3.636, 7.047, 22.997], [5.383, 0.506, 23.362], [1.885, 9.632, 21.887], [7.145, 2.164, 17.516], [0.136, 8.511, 21.594], [1.889, 5.754, 23.367], [5.388, 4.387, 21.891], [1.855, 7.116, 19.685], [0.136, 0.762, 19.267], [8.949, 7.05, 19.432], [5.386, 9.635, 21.893], [8.89, 4.385, 21.894], [7.283, 5.888, 19.333], [5.421, 9.947, 19.723], [8.915, 4.558, 19.753], [1.814, 3.36, 17.975], [1.827, 9.896, 19.756], [1.884, 2.943, 23.424], [6.646, 7.462, 18.352], [3.637, 3.27, 21.606], [0.07, 4.694, 17.72], [1.914, 1.925, 19.482], [3.486, 5.882, 19.353], [5.415, 3.681, 15.894], [8.885, 0.504, 23.361], [3.637, 8.518, 21.608], [0.136, 0.537, 21.409], [7.244, 4.706, 17.708], [7.08, 10.09, 14.301], [7.135, 5.797, 21.413], [1.7, 7.749, 13.69], [5.323, 8.883, 17.84], [8.887, 2.946, 23.42], [5.384, 5.756, 23.365], [3.578, 10.033, 17.799], [7.137, 1.8, 22.99], [0.154, 6.012, 19.278], [7.135, 8.518, 21.606], [1.885, 0.502, 23.359], [3.635, 1.796, 22.991], [8.922, 3.333, 18.004], [8.927, 9.939, 19.645], [3.576, 2.26, 17.525], [3.702, 2.46, 14.937], [-0.072, 3.448, 14.975], [5.258, 0.83, 15.584], [9.301, 0.628, 15.628], [5.39, 2.034, 19.367], [0.108, 6.389, 11.898], [0.754, 6.533, 15.386], [4.558, 4.036, 13.304], [0.557, 2.472, 13.631], [2.531, 8.935, 14.584], [0.112, 10.054, 15.749], [5.469, 9.731, 14.805], [1.524, 3.582, 15.788], [0.43, 7.301, 17.686], [8.93, 3.118, 15.882], [7.038, 4.524, 14.478], [3.923, 7.543, 18.412], [9.812, 4.968, 14.377], [2.45, 8.187, 16.178], [8.763, 8.538, 17.7], [3.514, 4.728, 17.741], [5.474, 8.399, 15.911]]}, "run_times": ["melt and quench of 2 cells with the learned potential PET-MAD, 64 runs (166 atoms): 2,904 to 7,029 s each on 4 vCPUs (AMD EPYC, Intel Xeon).", "r²SCAN relaxation, 128 runs (166 atoms): 100 to 1,535 s each on 16 vCPUs (AMD EPYC, Intel Xeon).", "HSE06 single point, 4 runs (166 atoms): 404 to 807 s each on 16 vCPUs (AMD EPYC, Intel Xeon)."]}